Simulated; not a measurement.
{"formula": "Y2O2S", "space_group": "P6_3/mmc", "property": "relaxed structure and formation energy", "method": {"name": "r²SCAN", "program": "dft", "known_error": "On oxides and halides in our tests, it missed measured formation enthalpies by 0.07 eV per atom and volumes by 1% on average. Its competing phases and elements may have used any of our builds. Put on one zero, their energies agreed within 0.13 meV per atom in nine of ten, but about one magnetic run in fifty ended in another state."}, "notes": ["A learned potential took the relaxation's first steps, and DFT finished it. No distortion of lower symmetry was looked for, except any that an order of spins or orbitals brings, so the crystal may be unstable against one.", "The hull is built from a list of measured and predicted phases of these elements, in the same method. Most of those were relaxed by a learned potential and then loosely by DFT, which in a few left the potential's cell as it was.", "In our tests the cohesive energies of 22 transition metals missed by 0.4 eV per atom on average, and a compound carries its elements' errors in proportion.", "The formation energy is relative to hcp Y (ferromagnetic in r²SCAN, unlike the real metal; the moments lower that metal by about 40 meV per Y atom), O₂ molecules and orthorhombic S₈.", "The gap in r²SCAN is typically 20 to 30% too narrow, by our tests."], "structure": {"cell": {"a": 3.78, "c": 13.345}, "sites": [["Y", "4f", "1/3", "2/3", 0.1076], ["O", "4f", "1/3", "2/3", 0.5645], ["S", "2b", 0, 0, 0.25]], "relaxed_in": "r²SCAN", "before_relaxation": {"source": "a calculated one from the Alexandria database", "space_group": "P6_3/mmc", "cell": {"a": 3.807, "c": 13.419}, "sites": [["Y", "4f", "1/3", "2/3", 0.1081], ["O", "4f", "1/3", "2/3", 0.5649], ["S", "2b", 0, 0, 0.25]]}}, "values": {"formation_energy_eV_per_atom": -3.504, "energy_above_hull_meV_per_atom": 12, "cohesive_energy_eV_per_atom": 6.88, "band_gap_eV": 3.26, "gap_is_direct": false, "least_direct_gap_eV": 3.51, "density_g_per_cm3": 4.86, "volume_Å3_per_atom": 16.51, "magnetic_order": "none", "dimensions_of_bonding": 3, "is_polar": false, "nearest_neighbours_Å": {"Y–O": 2.26, "Y–S": 2.89}, "neighbours": {"Y": "4 O (3 at 2.26 and 1 at 2.30 Å) and 3 S at 2.89 Å", "O": "4 Y (3 at 2.26 and 1 at 2.30 Å)", "S": "6 Y at 2.89 Å"}, "shortest_distances_of_other_pairs_Å": {"Y–Y": 3.61}, "lowest_mixture_of_other_formulas": [{"formula": "Y2O3", "space_group": "Ia-3", "share_of_atoms": 0.5, "formation_energy_eV_per_atom": -3.871, "structure_is_from": "the Materials Project"}, {"formula": "Y2OS2", "space_group": "P2_1/c", "share_of_atoms": 0.5, "formation_energy_eV_per_atom": -2.951, "structure_is_from": "the Materials Project"}], "energy_above_that_mixture_meV_per_atom": -93}, "measured": ["Measured on Y2O2S (P-3m1): band gap 4.7 eV.", "Measured on Y2O2S (trigonal, P-3m1): density 4.86 g/cm³ (293 K).", "Measured on Y2O2S (hexagonal, P-3m1): density 4.9 g/cm³."], "notes_on_the_results": {"notes": ["Through its 4 O and 3 S, Y shares a face with 1 Y, edges with 9 Y, and corners with 6 Y.", "The crystal lies 12 meV per atom above another structure of this formula, one from the Materials Project in space group P-3m1. That structure has a formation energy of −3.516 eV per atom and 16.4 Å³ per atom, and is listed with 5 atoms in its primitive cell. On its own mesh of k-points, that structure's gap is 3.4 eV in r²SCAN.", "The relaxed crystal is itself among the listed phases, one built by analogy with a form of Sc₂O₂S.", "No moments survive from a start with parallel spins.", "The band gap is indirect, from Γ to K. The least direct gap lies at Γ."]}, "run_times": {"relaxation_and_ground_state": ["The learned potential PET-MAD, first guess at the structure, which DFT may not use (10 atoms): 11 s on 4 vCPUs (Intel Xeon).", "r²SCAN single point, 2 runs (10 atoms): 7 s (300 k-points) and 8 s (72 k-points, spin-polarised) on 4 vCPUs (AMD EPYC).", "r²SCAN relaxation (10 atoms, 72 k-points, 5 steps): 8 s on 4 vCPUs (AMD EPYC).", "r²SCAN single point with band energies, 2 runs (10 atoms, 72 k-points): 7 s (bands at 12 k-points) and 10 s (bands at 57 k-points) on 4 vCPUs (AMD EPYC).", "Together these used 3.4 vCPU-minutes."]}}